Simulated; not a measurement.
{"formula": "Ga2Te3", "space_group": "I4_1md", "property": "Seebeck coefficient against doping and temperature", "of": {"carriers": "electrons"}, "method": {"name": "Boltzmann equation at a constant relaxation time, on r²SCAN's bands with spin–orbit coupling and without rVV10", "program": "The DFT code and BoltzTraP2 26.3.1", "known_error": "In our only tests with gaps over 1 eV in r²SCAN, on three oxides and TiCoSb, whose gaps reach 2.2 eV, it fell short of all 14 measured coefficients, typically by a third."}, "notes": ["BoltzTraP2 interpolated the bands from 149 k-points that symmetry leaves distinct, and misses further points near the edges by about 1 meV.", "Each mass is that of one parabolic band with as many electrons and the same conductivity or Seebeck coefficient. Those are of the electrons alone, and count the undoped crystal's own among them.", "The values without an axis are for grains of all orientations side by side.", "While one sign of carrier conducts, the coefficient depends on how the relaxation time changes with energy, and not on its length. The second set of values has scattering in proportion to the density of states, which in doped crystals missed measurements by more, nearly always falling short, and sometimes had the wrong sign.", "Doping only moves the Fermi level in the static crystal's bands, which is crude at 10²¹ per cm³. Phonon drag and polarons are left out, and whether the crystal can be so doped or so heated isn't calculated.", "The remaining notes are on the crystal's structure and ground state.", "The gap in r²SCAN+rVV10 is typically 20 to 30% too narrow, by our tests.", "With spin–orbit coupling a gap in r²SCAN+rVV10 is usually too narrow, so it needn't be nearer the real one than the gap without."], "caution": "Some of these results are doubtful; see the notes after them.", "structure": {"cell": {"a": 7.691, "c": 11.708}, "sites": [["Ga", "8b", 0, 0.2319, 0], ["Te", "4a", 0, 0, 0.6173], ["Te", "8b", 0, 0.2449, 0.2236]], "relaxed_in": "r²SCAN+rVV10", "starting_structure": "a calculated one from the Alexandria database"}, "values": {"net_doping_per_cm3": [1e+18, 1e+19, 1e+20, 1e+21], "seebeck_coefficient_microvolt_per_K": {"300 K": [-501, -306, -137, -41], "600 K": [-610, -413, -225, -75], "900 K": [-635, -469, -276, -101]}, "seebeck_coefficient_with_scattering_by_density_of_states_microvolt_per_K": {"300 K": [-436, -242, -71, -7], "600 K": [-529, -332, -144, -25], "900 K": [-508, -392, -201, -52]}, "seebeck_coefficient_by_axis_microvolt_per_K": {"a": {"300 K": [-500, -305, -136, -44], "600 K": [-610, -413, -226, -81], "900 K": [-631, -472, -279, -107]}, "c": {"300 K": [-501, -306, -140, -34], "600 K": [-610, -412, -224, -62], "900 K": [-643, -463, -268, -87]}}, "conductivity_over_relaxation_time_1e18_per_ohm_m_s": {"300 K": [0.066, 0.66, 6.1, 37], "600 K": [0.053, 0.53, 5.0, 33], "900 K": [0.043, 0.42, 4.0, 29]}, "conductivity_over_relaxation_time_by_axis_1e18_per_ohm_m_s": {"a": {"300 K": [0.068, 0.68, 6.3, 38], "600 K": [0.054, 0.54, 5.1, 34], "900 K": [0.045, 0.43, 4.1, 31]}, "c": {"300 K": [0.063, 0.62, 5.8, 36], "600 K": [0.05, 0.5, 4.7, 31], "900 K": [0.04, 0.39, 3.7, 26]}}, "undoped_seebeck_coefficient_microvolt_per_K": {"600 K": -118, "900 K": -70}, "undoped_seebeck_coefficient_with_scattering_by_density_of_states_microvolt_per_K": {"600 K": 447, "900 K": 285}, "undoped_seebeck_coefficient_by_axis_microvolt_per_K": {"a": {"600 K": 2, "900 K": 7}, "c": {"600 K": -502, "900 K": -312}}, "undoped_conductivity_over_relaxation_time_1e18_per_ohm_m_s": {"600 K": 0.00022, "900 K": 0.012}, "undoped_conductivity_over_relaxation_time_by_axis_1e18_per_ohm_m_s": {"a": {"600 K": 0.00025, "900 K": 0.014}, "c": {"600 K": 0.00016, "900 K": 0.0086}}, "undoped_carriers_of_each_sign_per_cm3": {"600 K": 2200000000000000.0, "900 K": 1.5e+17}, "fermi_level_above_the_conduction_band_bottom_eV": {"300 K": [-0.09, -0.02, 0.06, 0.22], "600 K": [-0.24, -0.12, 0.01, 0.21], "900 K": [-0.42, -0.24, -0.05, 0.19]}, "conductivity_mass_in_electron_masses": {"300 K": [0.43, 0.43, 0.46, 0.76], "600 K": [0.53, 0.54, 0.57, 0.85], "900 K": [0.68, 0.68, 0.71, 0.97]}, "seebeck_mass_in_electron_masses": {"300 K": [1.1, 1.1, 1.2, 1.4], "600 K": [1.2, 1.2, 1.3, 1.3], "900 K": [1.3, 1.3, 1.3, 1.2]}, "highest_power_factor_over_relaxation_time_1e10_W_per_m_K2_s": {"300 K": 12, "600 K": 29, "900 K": 39}, "doping_at_that_power_factor_per_cm3": {"300 K": 2e+20, "600 K": 3e+20, "900 K": 4e+20}, "seebeck_coefficient_at_that_power_factor_microvolt_per_K": {"300 K": -98, "600 K": -152, "900 K": -173}, "with_a_coefficient_of_at_least_100_microvolt_per_K": {"highest_power_factor_over_relaxation_time_1e10_W_per_m_K2_s": {"300 K": 12}, "doping_at_that_power_factor_per_cm3": {"300 K": 2e+20}, "seebeck_coefficient_at_that_power_factor_microvolt_per_K": {"300 K": -102}}, "gap_of_these_bands_eV": 1.04}, "ground_state": {"method": "r²SCAN+rVV10", "program": "dft", "energy_above_hull_meV_per_atom": 32, "magnetic_order": "none"}, "notes_on_the_results": {"notes": ["The undoped crystal's own electrons and holes change the coefficient by 10 μV/K or more up to 10¹⁸ per cm³ at 900 K, and the second set's often at heavier doping and lower temperature too. Those values hang on the gap, and on giving electrons and holes the same relaxation time. r²SCAN usually makes a gap too narrow. HSE06 gives these bands a gap of 1.41 eV.", "The bands have a gap of 1.04 eV, against a gap of 1.24 eV without spin–orbit coupling.", "Within 0.3 eV of their bottom, the conduction bands have minima at the zone-boundary point k = (0.5, 0, 0.5) (4 valleys), at a point near k = (0.12, 0.12, 0) (one valley, in one spin–orbit branch, 0.10 eV higher), at a point near k = (0.07, 0.07, 0) (4 valleys, in one spin–orbit branch, 0.14 eV higher) and at Γ (one valley, 0.18 eV higher). Here k is in the reciprocal axes of the conventional cell. Valleys with a barrier of under 15 meV between them count as one. Where the coupling parts the spins, a valley that is named for a point may lie beside it.", "The undoped values hang on the gap, and the coefficient above all on the assumption that electrons and holes have the same relaxation time. At 600 and 900 K the two sets disagree even in its sign, so the bands alone don't settle it. At 600 K they hold only for a perfect crystal, since a real one's defects can outnumber so few carriers. At 600 K the coefficient can be tens of μV/K off, since the sums count no state over 18 kT from the Fermi level. At 300 K the gap is too wide for the sums to give them.", "The highest power factor is sought among the dopings of 10¹⁷ to 10²¹ per cm³ that give the coefficient the carriers' own sign, and leave the Fermi level within 0.5 eV of the gap. At 300 K its coefficient is under 100 μV/K in size, so the carriers' own conduction of heat would leave a poor thermoelectric.", "The remaining notes are on the crystal's structure and ground state.", "The crystal lies 32 meV per atom above another structure of this formula, one from the Materials Project in space group Cc."]}, "run_times": {"this_property": ["r²SCAN single point, 2 runs (10 atoms): 10 s (3×3×3 k-mesh) and 19 s (5×5×5 k-mesh) on 4 vCPUs (AMD EPYC).", "r²SCAN single point with band energies, 4 runs (10 atoms, 3×3×3 k-mesh): from 14 s (bands at 8 k-points) to 21 s (bands at 29 k-points) on 4 vCPUs (AMD EPYC), summing to 66 s.", "r²SCAN+SOC single point with band energies, 3 runs (10 atoms, 3×3×3 k-mesh): from 20 s (bands at 18 k-points) to 47 s (bands at 87 k-points) on 16 vCPUs (AMD EPYC), summing to 1.8 min.", "BoltzTraP2, band interpolation and Boltzmann transport (10 atoms, 16 bands, 149 irreducible k-points): 4 s on 4 vCPUs (AMD EPYC).", "BoltzTraP2, band interpolation and search for valleys (10 atoms, 16 bands, 149 irreducible k-points): 3 s on 4 vCPUs (AMD EPYC).", "Together these used 36 vCPU-minutes."]}}